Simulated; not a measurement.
{"formula": "Cu2SnS3", "space_group": "Cc", "property": "the band gap in LAK, TASK, mTASK or HLE17, semilocal stand-ins for a hybrid", "method": {"name": "a meta-GGA made for gaps, starting from the crystal as relaxed in r²SCAN", "program": "VASP 6.6.1", "settings": {"functional": "LAK"}, "run_in": "LAK", "in_general": "Each meta-GGA is self-consistent on the ground state's structure and magnetic order, without spin–orbit coupling. In our tests against measured gaps, mean errors for s–p semiconductors and wide-gap insulators were: TASK +0.1 and −0.5 eV, mTASK +0.4 and +0.5, LAK −0.2 and −2.4, HLE17 −0.3 and −1.7, and r²SCAN −0.6 and −2.5. All were low for oxides with empty d shells, and TASK averaged −0.7 in oxides and fluorides. VASP gives the levels, and our own scripts find the band edges. Any check in GPAW calls Libxc through a wrapper of our own for LAK and HLE17, and makes some of its PAW files afresh."}, "values": {"band_gap_in_LAK_in_eV": 0.09, "excess_of_the_least_direct_gap_over_the_band_gap_in_LAK_in_eV": 0}, "structure": {"cell": {"a": 6.642, "b": 11.502, "c": 6.665, "beta": 109.64}, "sites": [["Cu", "4a", 0, 0.0819, 0], ["Cu", "4a", 0.0098, 0.2477, 0.4995], ["Sn", "4a", 0.0211, 0.4072, 0.0168], ["S", "4a", 0.371, 0.0904, 0.1171], ["S", "4a", 0.3756, 0.2606, 0.6352], ["S", "4a", 0.4062, 0.4155, 0.1353]], "relaxed_in": "r²SCAN", "starting_structure": "a measured one from the Crystallography Open Database"}, "notes_on_the_results": {"notes": ["Band gap in LAK, by VASP, on the structure that r²SCAN gave: 0.09 eV, direct, at Γ.", "Band gap in r²SCAN itself, by our DFT code in the ground state: none, or under 0.05 eV, as the valence and conduction bands touch or nearly do. The valence bands' top is at a point near k = (0, 0.15, 0), and the conduction bands' bottom at Γ. Here k is in the reciprocal axes of the conventional cell."]}, "run_times": {"this_calculation": ["VASP, LAK ground state and band-edge search (12 atoms, 96 k-points): 19 min on 16 vCPUs (AMD EPYC)."]}}